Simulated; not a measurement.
{"material": "amorphous SiO₂/largely crystalline HfO₂ with an oxide layer of 50% Dy and 50% Ga", "family": "dipole layers between amorphous silica and largely crystalline hafnia", "design": {"dopant": "Ga", "codopant": "Dy", "share": 50}, "added_cations_1e14_per_cm2": {"Dy": 3.63, "Ga": 3.63}, "method": "Learned potentials made this structure. NEP89 quenched the two films, and PET-MAD relaxed them, and then, with every mass set to 25 u, melted the middle of the stack at 5000 K, held it at 3200 K for 4.5 ps, cooled it to 1400 K in 9 ps and then to 100 K, and relaxed it. r²SCAN in our DFT code at 500 eV (PAW, Γ point, dipole correction) then relaxed it for up to 12 steps, towards 0.12 eV/Å. Atoms tagged 0 stayed where the potentials put them, and those tagged 2 moved as one body. The undoped stacks' and crystalline oxides' values were calculated beforehand in our DFT code, with the same PAW files. A threshold shift is the vacuum step of a blank, which is the same stack with a layer of HfO₂, less this stack's. The learned potential is poor for open 4f shells, so it melted Y in place of Dy, and only the DFT relaxation tells the two apart. There Dy is trivalent, with its 4f electrons held in the core, so their levels are left out of the gap.", "check_against_measurements": "This method missed its check: for six elements, differences between mean shifts were 0.32 V off, where 0.25 was allowed and predicting no change gives 0.44. That supports a large change's direction, and not its size. The other quantities are unchecked. Measured with Dy alone, in other stacks: about −0.25 V from a 1 nm cap, of which an unknown share reached the interface (Van Elshocht et al., Journal of Vacuum Science and Technology B 27, 209, 2009). No measured shift was compared for Ga.", "limits": "There is no silicon channel, gate metal or fixed charge, and the layer was put at the interface by hand. The potentials have no explicit long-range electrostatics. PET-MAD's energies favour large dipoles more than r²SCAN's do, so it probably exaggerates differences between layers. The slab's free faces can set its gap. The melt's height is fixed by an assumed volume for each oxide, which the added thickness mostly repeats.", "note": "This is one small glass. Its step scatters from glass to glass by 0.6 to 1.2 V, depending on the layer, so only the mean of many is a prediction. A state's shares are as our DFT code divides it among the atoms, and another division would give other shares.", "caution": "Some of these results are doubtful; see the notes after them.", "zero_of_the_shifts": "The blank only adds HfO₂ to HfO₂, which should shift nothing, yet its vacuum step lies 0.26 ± 0.05 V from that of the stack with no layer, for an unknown cause. So the zero of these shifts is unsure by about that much, and those from the blank were mostly more negative than the measured ones. This layer's mean shift is negative from the blank and positive from the stack with no layer, so the calculation doesn't show which way it moves a threshold.", "threshold_shift_of_all_cells_V": {"mean": -0.204, "standard_error": 0.069, "cells": 127, "mean_from_the_stack_with_no_layer": 0.061}, "r2SCAN": {"vacuum_step_hafnia_less_silica_eV": -2.173, "slab_gap_eV": 4.129, "highest_filled_state_shares": {"O": 0.96, "Si": 0.03, "Hf": 0.0, "Dy": 0.0, "Ga": 0.01}, "lowest_empty_state_shares": {"O": 0.39, "Si": 0.0, "Hf": 0.6, "Dy": 0.0, "Ga": 0.0}, "threshold_shift_V": 0.333, "largest_force_left_eV_per_angstrom": 0.283, "dopants": {"Dy": {"effective_coordination_number": 5.31, "oxygen_bond_angstrom": 2.273, "share_of_its_oxygens_on_Si": 0.16, "share_of_its_oxygens_on_Hf": 0.79}, "Ga": {"effective_coordination_number": 4.31, "oxygen_bond_angstrom": 1.907, "share_of_its_oxygens_on_Si": 0.29, "share_of_its_oxygens_on_Hf": 0.71}}, "Si_O_Si_bridges": 44, "oxygens_on_one_Si": 8, "O_O_bonds": 0}, "structure_from_the_learned_potentials": {"cell_angstrom": [10.5, 10.5, 29.0], "elements": "O Si O Si O O Si Si O Si O Si O O O O Si O O O O Si Si O O O Si O O O O O Si O O O O Si O O O O Si O O Si Si Si O O O Si O O Si O O O O O O Si Si O O O O O Si Si Si Si O Hf O O Hf O O O Hf Hf O O O Hf O Hf O Hf O O Hf O O O O Hf O O O O O Hf Hf O O Hf Hf O O Hf Hf O Hf O O Hf O O O O O O O O Hf O Hf O Hf O O O O O O Hf O O O Hf Hf Hf Dy Ga O Ga O O O O Dy O Ga O O O O O O Dy Dy Ga", "tags": "00111000011111000101011110011001010101110110101111110011011000000000001111222222211212111121222212111111212122222222212111122221112212121111211111111111111111111111", "positions_angstrom": [[10.264, 2.8, 5.424], [2.263, 7.018, 6.969], [4.133, 2.794, 13.409], [8.317, 9.65, 11.088], [4.409, 7.068, 10.722], [3.798, 2.827, 8.213], [10.419, 5.594, 7.464], [8.931, 3.667, 5.933], [3.517, 6.931, 5.966], [5.58, 6.026, 11.199], [5.361, 1.751, 9.955], [3.821, 2.181, 9.68], [8.345, 4.085, 11.883], [5.125, 9.774, 10.771], [2.628, 7.058, 8.549], [5.298, 7.05, 7.789], [6.586, 6.3, 8.382], [9.217, 10.146, 12.305], [7.691, 7.498, 8.447], [8.92, 6.239, 10.446], [1.378, 5.684, 6.785], [0.035, 0.548, 12.451], [5.716, 9.521, 12.272], [9.204, 2.486, 9.944], [0.881, 0.315, 11.094], [4.754, 1.205, 6.272], [3.985, 2.627, 6.609], [7.526, 0.24, 10.176], [1.855, 2.042, 15.769], [5.816, 10.239, 8.243], [1.142, 0.468, 6.054], [5.122, 8.572, 13.399], [9.658, 3.0, 8.494], [2.541, 8.917, 10.381], [2.437, 2.69, 6.061], [2.35, 4.561, 13.054], [10.167, 6.987, 8.24], [8.442, 5.716, 11.915], [3.29, 3.167, 10.85], [7.179, 8.874, 11.926], [7.506, 3.908, 5.147], [1.838, 6.536, 11.048], [5.956, 0.253, 9.769], [3.308, 9.922, 7.364], [0.409, 4.036, 11.186], [5.055, 7.336, 6.202], [1.793, 10.246, 9.892], [9.054, 7.388, 9.332], [6.254, 5.585, 9.791], [9.96, 2.058, 12.516], [9.267, 8.785, 10.093], [3.618, 3.857, 12.261], [1.452, 8.335, 6.46], [1.031, 9.946, 8.461], [2.873, 7.356, 10.156], [2.891, 0.893, 9.645], [5.306, 8.948, 5.978], [4.824, 4.879, 12.04], [6.913, 6.277, 12.159], [5.923, 6.235, 5.336], [10.247, 4.506, 8.646], [1.723, 9.815, 7.039], [6.281, 4.722, 5.908], [6.855, 5.044, 7.397], [4.933, 3.802, 5.98], [8.547, 2.899, 7.316], [9.44, 5.187, 6.243], [0.447, 2.175, 7.909], [0.943, 2.064, 6.34], [4.836, 10.209, 6.937], [4.699, 1.292, 13.833], [9.599, 3.163, 11.388], [1.133, 6.071, 15.596], [0.53, 9.256, 18.514], [0.583, 6.382, 23.79], [0.578, 8.824, 23.852], [9.333, 2.436, 23.429], [2.329, 6.431, 21.831], [4.079, 6.381, 23.788], [2.33, 1.184, 21.847], [2.329, 7.677, 23.42], [6.671, 1.903, 16.658], [4.404, 6.508, 15.688], [9.329, 9.156, 22.038], [4.103, 5.234, 20.167], [5.832, 2.436, 23.429], [6.201, 0.218, 17.972], [5.979, 1.292, 19.737], [7.158, 3.828, 16.618], [2.252, 6.614, 19.728], [5.827, 6.435, 21.831], [4.153, 0.385, 20.055], [0.582, 5.018, 22.313], [2.33, 3.902, 22.032], [7.581, 8.824, 23.853], [0.58, 3.58, 23.848], [7.596, 7.749, 19.862], [9.33, 7.68, 23.422], [0.406, 9.492, 16.291], [4.045, 7.806, 19.868], [9.434, 7.898, 18.064], [4.354, 4.038, 16.292], [7.82, 2.516, 19.133], [9.426, 6.485, 19.697], [4.08, 10.27, 22.329], [0.485, 10.46, 20.215], [9.333, 6.432, 21.834], [2.633, 7.092, 16.369], [7.581, 10.272, 22.332], [5.832, 3.906, 22.034], [7.582, 1.138, 23.806], [2.331, 2.434, 23.43], [0.58, 10.27, 22.33], [9.334, 3.902, 22.03], [7.584, 5.018, 22.311], [0.584, 1.137, 23.806], [4.078, 8.822, 23.85], [9.34, 1.354, 19.765], [4.082, 1.136, 23.805], [5.455, 2.648, 18.422], [0.614, 5.346, 20.169], [0.36, 2.483, 19.649], [2.796, 2.9, 18.788], [5.831, 9.16, 22.042], [7.584, 3.581, 23.844], [5.831, 1.188, 21.847], [5.83, 7.678, 23.42], [2.746, 5.68, 17.891], [7.616, 9.101, 18.372], [7.554, 10.497, 20.175], [4.08, 5.018, 22.313], [2.329, 9.157, 22.038], [7.61, 5.208, 20.177], [9.331, 1.183, 21.848], [0.558, 7.824, 19.986], [7.578, 6.384, 23.784], [2.088, 0.148, 18.179], [2.054, 1.434, 19.73], [9.042, 5.398, 17.954], [9.291, 0.011, 18.18], [4.08, 3.579, 23.846], [4.106, 4.187, 18.34], [2.006, 0.17, 15.338], [5.786, 6.759, 19.709], [9.215, 6.665, 16.16], [5.852, 5.226, 16.184], [5.915, 5.408, 18.173], [7.604, 4.305, 18.463], [7.132, 6.397, 15.551], [5.786, 0.577, 12.87], [8.346, 1.279, 15.89], [3.42, 9.054, 16.1], [2.447, 3.948, 15.224], [3.419, 0.364, 13.986], [0.86, 5.495, 12.098], [7.95, 8.917, 16.216], [5.412, 1.489, 15.276], [5.859, 8.131, 17.963], [2.135, 8.031, 18.112], [0.71, 0.131, 13.843], [9.716, 6.097, 12.912], [5.78, 8.206, 15.364], [4.006, 9.415, 18.316], [9.247, 10.275, 16.128]]}, "structure_after_r2SCAN": {"cell_angstrom": [10.5, 10.5, 29.0], "elements": "O Si O Si O O Si Si O Si O Si O O O O Si O O O O Si Si O O O Si O O O O O Si O O O O Si O O O O Si O O Si Si Si O O O Si O O Si O O O O O O Si Si O O O O O Si Si Si Si O Hf O O Hf O O O Hf Hf O O O Hf O Hf O Hf O O Hf O O O O Hf O O O O O Hf Hf O O Hf Hf O O Hf Hf O Hf O O Hf O O O O O O O O Hf O Hf O Hf O O O O O O Hf O O O Hf Hf Hf Dy Ga O Ga O O O O Dy O Ga O O O O O O Dy Dy Ga", "tags": "00111000011111000101011110011001010101110110101111110011011000000000001111222222211212111121222212111111212122222222212111122221112212121111211111111111111111111111", "positions_angstrom": [[10.264, 2.8, 5.424], [2.263, 7.018, 6.969], [4.137, 2.599, 13.187], [8.269, 9.67, 11.003], [4.354, 6.968, 10.706], [3.798, 2.827, 8.213], [10.419, 5.594, 7.464], [8.931, 3.667, 5.933], [3.517, 6.931, 5.966], [5.57, 5.993, 11.196], [5.285, 1.737, 10.002], [3.763, 2.186, 9.667], [8.326, 4.127, 11.882], [5.073, 9.661, 10.575], [2.628, 7.058, 8.549], [5.298, 7.05, 7.789], [6.586, 6.3, 8.382], [9.075, 10.174, 12.288], [7.691, 7.498, 8.447], [8.949, 6.339, 10.52], [1.378, 5.684, 6.785], [-0.092, 0.553, 12.432], [5.637, 9.36, 12.055], [9.212, 2.512, 9.956], [0.814, 0.239, 11.142], [4.754, 1.205, 6.272], [3.985, 2.627, 6.609], [7.476, 0.294, 10.16], [1.975, 1.823, 15.54], [5.816, 10.239, 8.243], [1.142, 0.468, 6.054], [5.022, 8.35, 13.09], [9.658, 3.0, 8.494], [2.521, 8.907, 10.387], [2.437, 2.69, 6.061], [2.43, 4.487, 13.009], [10.167, 6.987, 8.24], [8.429, 5.753, 11.942], [3.238, 3.275, 10.731], [7.145, 8.783, 11.751], [7.506, 3.908, 5.147], [1.772, 6.588, 11.098], [5.911, 0.271, 9.741], [3.308, 9.922, 7.364], [0.378, 4.107, 11.255], [5.055, 7.336, 6.202], [1.754, 10.227, 9.913], [9.06, 7.418, 9.325], [6.293, 5.595, 9.804], [9.925, 2.083, 12.5], [9.268, 8.855, 10.024], [3.66, 3.793, 12.18], [1.452, 8.335, 6.46], [1.031, 9.946, 8.461], [2.832, 7.338, 10.161], [2.808, 0.919, 9.707], [5.306, 8.948, 5.978], [4.904, 4.789, 12.036], [6.888, 6.292, 12.182], [5.923, 6.235, 5.336], [10.247, 4.506, 8.646], [1.723, 9.815, 7.039], [6.281, 4.722, 5.908], [6.855, 5.044, 7.397], [4.933, 3.802, 5.98], [8.547, 2.899, 7.316], [9.44, 5.187, 6.243], [0.447, 2.175, 7.909], [0.943, 2.064, 6.34], [4.836, 10.209, 6.937], [4.52, 1.038, 13.544], [9.582, 3.211, 11.387], [1.298, 5.94, 14.99], [0.796, 8.874, 17.888], [0.875, 6.057, 23.14], [0.87, 8.498, 23.202], [9.625, 2.11, 22.779], [2.621, 6.106, 21.182], [4.37, 6.056, 23.139], [2.622, 0.858, 21.198], [2.621, 7.352, 22.771], [6.721, 1.536, 16.035], [4.668, 6.224, 15.201], [9.621, 8.831, 21.389], [4.386, 4.947, 19.531], [6.124, 2.11, 22.779], [6.465, -0.124, 17.385], [6.28, 0.953, 19.12], [7.399, 3.418, 15.997], [2.53, 6.235, 19.066], [6.118, 6.11, 21.181], [4.432, 0.03, 19.43], [0.874, 4.693, 21.664], [2.622, 3.576, 21.382], [7.873, 8.499, 23.204], [0.872, 3.255, 23.198], [7.89, 7.456, 19.215], [9.622, 7.354, 22.772], [0.704, 9.0, 15.757], [4.374, 7.472, 19.205], [9.709, 7.566, 17.479], [4.649, 3.68, 15.736], [8.097, 2.194, 18.553], [9.702, 6.125, 19.033], [4.372, 9.945, 21.68], [0.786, 10.108, 19.571], [9.625, 6.106, 21.185], [2.882, 6.901, 15.707], [7.873, 9.946, 21.682], [6.124, 3.581, 21.384], [7.873, 0.813, 23.157], [2.623, 2.108, 22.78], [0.872, 9.945, 21.68], [9.626, 3.576, 21.38], [7.876, 4.693, 21.661], [0.876, 0.811, 23.156], [4.37, 8.497, 23.2], [9.628, 1.008, 19.088], [4.373, 0.811, 23.155], [5.723, 2.318, 17.849], [0.906, 4.988, 19.524], [0.659, 2.114, 18.917], [3.161, 2.624, 18.367], [6.123, 8.835, 21.392], [7.876, 3.255, 23.194], [6.123, 0.862, 21.198], [6.121, 7.353, 22.771], [2.924, 5.246, 17.165], [7.96, 8.794, 17.696], [7.866, 10.162, 19.537], [4.372, 4.692, 21.663], [2.621, 8.831, 21.389], [7.91, 4.886, 19.527], [9.623, 0.857, 21.199], [0.857, 7.453, 19.357], [7.87, 6.058, 23.135], [2.371, -0.169, 17.461], [2.343, 1.081, 19.074], [9.342, 5.059, 17.287], [9.608, -0.303, 17.507], [4.372, 3.254, 23.196], [4.43, 3.891, 17.764], [2.171, -0.065, 15.156], [6.118, 6.455, 19.061], [9.506, 6.425, 15.426], [6.124, 4.845, 15.564], [6.225, 5.075, 17.558], [7.926, 3.953, 17.785], [7.4, 5.989, 14.956], [5.72, 0.397, 12.668], [8.271, 0.718, 15.255], [3.635, 8.818, 15.55], [2.538, 3.763, 15.134], [3.156, 0.198, 13.449], [0.934, 5.496, 12.216], [8.34, 8.5, 15.517], [5.102, 0.993, 15.065], [6.201, 7.811, 17.267], [2.469, 7.677, 17.53], [0.408, 0.098, 13.92], [9.676, 6.101, 13.015], [6.171, 7.796, 14.804], [4.346, 9.075, 17.69], [9.568, 9.941, 15.218]]}, "notes_on_the_results": {"known_limit": "Where our DFT code holds a lanthanide's 4f shell in the core, it uses pslibrary's PAW files with an added f projector. That projector was set by agreement with VASP, so a repeat in VASP isn't wholly independent. "}, "run_times": ["melt and quench of 2 cells with the learned potential PET-MAD, 64 runs (164 atoms): 2,379 to 7,115 s each on 4 vCPUs (AMD EPYC, Intel Xeon).", "r²SCAN relaxation in our DFT code, 128 runs (164 atoms): 133 to 1,207 s each on 16 vCPUs (AMD EPYC, Intel Xeon).", "HSE06 single point in our DFT code, 4 runs (164 atoms): 446 to 975 s each on 16 vCPUs (AMD EPYC, Intel Xeon)."]}